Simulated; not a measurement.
{"fragment": "Ni(CO)4", "formula": "NiC4O4", "covered_by": "N(CH3)2*, 3 in the cell, or 2.9 a nm²", "face": "δ-Ni₂Si(100)", "about": "Part of a network of reactions for the thermal atomic layer deposition of Ni2Si on itself. The slab was cut from the crystal at rev-vdW-DF2's lattice (a = 5.016, b = 3.715, c = 7.040 Å), and is 6.9 Å thick, with its lowest 44% of atoms held and Ni outermost. In rev-vdW-DF2 it had the lowest surface energy, by only 1 to 3%, of 57 endings of 9 low-index faces that aren't polar, each in its smallest cell, at chemical potentials midway between those of the film's equilibria with its two neighbouring solids. In rev-vdW-DF2's tests of this slab with Cl, CO and an adatom, a finer k-mesh than the energies' moved an energy of adsorption by up to 0.007 eV (0.5%), a wider cell (where the site was the same) by 0.009 eV (0.7%), and more held layers by 0.07 eV (5.0%), where the percentages are of those energies' mean size. The film is taken to be this form of the crystal, though it may grow in another, or be amorphous.", "method": "Plane-wave PAW DFT in our DFT code. rev-vdW-DF2 made the structures and vibrations, from starts that learned potentials proposed, and r²SCAN+rVV10, optB88-vdW and RPBE are single points on those structures. optB88-vdW is close kin to rev-vdW-DF2, so their agreement shows little. RPBE has no dispersion, so it binds large fragments too weakly, to the slab and to each other. A star marks what is adsorbed. Energies are electronic, with no zero-point energy unless they say so. PET-MAD ran with D3 dispersion. The slab is Ni48Si24, with its lowest 32 atoms held, in a cell of 1.05 nm² by 27.5 Å, with a dipole correction. Its k-mesh is 2×2 shifted for structures and 3×3 for energies, which are extrapolated from a Gaussian smearing of 0.2 eV. Each energy had a search for lower electronic states. rev-vdW-DF2's also tested for a magnet, and the other methods have spin only where it found one. In a bond or a structure the slab's atoms are marked (s) and the layer's (l), and z is from the slab's highest atom under the layer alone. Atoms count as bonded within 1.22 times the sum of their covalent radii plus 0.1 Å, and hollows of different stacking aren't told apart. Wavenumbers are with the slab held still, so by the reduced mass the stretch of a bond to one of its atoms is too low, by up to about half where that atom is much the lighter. The layer is held still too, so the stretch of a heavy atom's bond to one of its light atoms can be several times too low. The layer's copies are spectators, and whatever the equation names is added to them. Every structure has that same count, which stay whole on the slab but are arranged anew, and its energy is taken against the layer alone, as its own search arranged it, which needn't be the lowest way. What is added can squeeze the spectators into the rest of a small cell, which can cost more than on a wide face at this coverage. Only a metal atom that is added, bare or in a complex, may bond to spectators, and not if one of its ligands is their like. Any other bond to one counts as another species, and so as another step. Whether such a layer would form, or last at a process's temperature, isn't tested here.", "the_layer_alone_in_rev-vdW-DF2": {"copies_by_their_bonds": {"N to 1 Ni and 1 Si": 3}, "it_rebuilds_the_face": "It moves atoms of the slab by up to about 0.8 Å."}, "known_errors": ["Against 9 binding energies of H, O and small molecules on Ru, Rh and Ir, derived from measurements, the mean absolute error was 0.33 eV (29% of the mean size) in rev-vdW-DF2, 0.49 (43%) in r²SCAN+rVV10, 0.33 (29%) in optB88-vdW and 0.29 (25%) in RPBE. In rev-vdW-DF2, all of them were too strong. RPBE's error is mostly that of NH₃ and two alkanes, which it binds too weakly or not at all. In rev-vdW-DF2, 7 differences between them of over 0.2 eV (0.61 on average) were 25% off, and 100% had the right sign. So rev-vdW-DF2 missed our pass mark (0.2 eV and 25%, with differences under 50% off and 85% right in sign). Trends between faces are barely tested. No measured case had a halogen, a precursor or a large ligand, or was on Mo or a compound.", "In all 26 whole reactions that were checked against tabulated enthalpies (of metal halides, carbonyls and RuO₄), all four methods put the way from the gaseous precursor to the film too far uphill, by a mean 1.6 to 1.9 eV a molecule (47% to 57% of the mean size). Their spread doesn't show this error, and how it's shared among the steps is unknown.", "That check is of clean faces. Among spectators only two values were checked, water's binding among O on Ru and CO's barrier to burning among O on Rh (with 0.44 of a layer, against the measured 0.5), and the mean absolute error was 0.18 eV (20% of the mean size) in rev-vdW-DF2, 0.33 (37%) in r²SCAN+rVV10, 0.18 (21%) in optB88-vdW and 0.27 (30%) in RPBE. These are too few for a pass.", "A lower arrangement may exist. A fragment that is no step's reactant has seldom had such a start.", "Of 161 random states and tops on covered faces, a search twice as long from another seed found one lower by over 0.1 eV for 29 (18%), by 1.12 eV at most, and only a higher one for 25. It found one for 1 of the 2 that had none.", "In 14 random cases with no spin in the narrower cells, VASP's r²SCAN+rVV10 gave the saddles' heights over their two ends within 0.008 eV of this program's on average (1.0% of their mean size), and 0.04 eV at worst."], "search": "The learned potential PET-MAD relaxed 112 starts, and then 64 changes to the lowest. The starts brought the free molecule down onto the layer or into a hole in it, or took its poses from the clean face, so a lower form may lie behind a barrier. Some were set aside, as it broke up (15 starts). Another learned potential relaxed the lowest again. DFT relaxed 6 of the proposed structures.", "reaction": "Ni(CO)4(g) → Ni(CO)4*", "its_energy_eV": {"covered": {"rev-vdW-DF2": -1.67, "r²SCAN+rVV10": -2.12, "optB88-vdW": -1.65, "RPBE": 0.16, "range": "2.28 eV, 163% of their mean size (0.47 eV without RPBE)", "signs": "differ, but only by RPBE's"}, "clean": {"rev-vdW-DF2": -2.02, "r²SCAN+rVV10": -2.21, "optB88-vdW": -2.09, "RPBE": -0.99}}, "rise_from_the_clean_face_eV": {"rev-vdW-DF2": 0.36, "r²SCAN+rVV10": 0.09, "optB88-vdW": 0.44, "RPBE": 1.15, "range": "1.06 eV, 208% of their mean size (0.35 eV without RPBE)", "signs": "agree"}, "entrance": "PET-MAD pressed the molecule through the layer onto the slab and lifted it off in several ways, and DFT relaxed only the highest point of the lowest one or two, with the height of its centre held and springs that keep its bonds from stretching far, which can raise it. A point whose layer then moved by over 0.8 Å is passed over, so the easiest way in may be lower. It lay 2.7 Å from the slab, and at -0.37 eV against the free molecule in rev-vdW-DF2. So no clear barrier over the gas was seen, but the potential may hide one further in. The layer moved by up to 0.3 Å in that relaxation, so a point further in may lie higher.", "in_rev-vdW-DF2": {"bonded": "Ni to 2 Ni and 1 Si; C to 1 Ni (×3); O to 1 Ni", "bonded_on_the_clean_face": "Ni to 2 Ni; C to 1 Ni (×2)", "bonds_to_the_slab_Å": {"Ni1–Ni(s)": [2.44, 2.58], "Ni1–Si(s)": [2.85], "C2–Ni(s)": [1.97], "O3–Ni(s)": [2.19], "C6–Ni(s)": [1.81], "C8–Ni(s)": [1.86]}, "own_bonds_Å": {"Ni1–C2": 1.9, "C2–O3": 1.2, "Ni1–C4": 1.77, "C4–O5": 1.15, "Ni1–C6": 2.01, "C6–O7": 1.18, "Ni1–C8": 1.97, "C8–O9": 1.18}, "bader_charge_e": -0.86, "bader_charges_e": {"Ni1": 0.47, "C2": 0.63, "O3": -1.11, "C4": 0.98, "O5": -1.11, "C6": 0.77, "O7": -1.13, "C8": 0.75, "O9": -1.11}, "work_function_eV": {"the_layer_alone": 3.64, "with_it": 4.47}, "moment_of_the_cell_μB": 0.63, "wavenumbers_cm-1": "39 53 59 97 102 109 146 155 166 211 239 292 309 324 360 371 383 392 410 459 486 492 507 1646 1796 1821 2031", "to_the_nearest_spectators_Å": ["O3–H(l) 2.21", "C8–H(l) 2.45", "Ni1–H(l) 2.75"], "structure_Å": "Ni1 0.00 0.00 1.85; C2 0.80 -1.70 1.55; O3 0.99 -2.73 2.14; C4 0.06 0.03 3.63; O5 0.12 0.00 4.77; C6 -2.01 0.07 1.74; O7 -2.82 0.36 2.54; C8 0.73 1.82 1.64; O9 1.19 2.53 2.45; Si(s) 0.75 -0.61 -0.83; Ni(s) 0.37 1.56 -0.17; Ni(s) -1.58 -0.26 0.01; Ni(s) 1.27 -2.76 -0.04; H(l) 2.74 -4.08 2.24; H(l) 0.08 4.14 1.22; H(l) 2.69 0.16 2.40"}, "doubts": ["Some of these results are doubtful; see the notes after them."], "notes_on_the_results": {"doubts": ["Ni(CO)4* has a moment in r²SCAN+rVV10 that differs from rev-vdW-DF2's by over 2 μB, so that energy may include the slab's own magnetism.", "In rev-vdW-DF2 2 of 6 starts of Ni(CO)4* didn't stay as they were. The lowest of those became Ni(CO)2* + 2 CO*, 1.79 eV below the given state, which may be short-lived.", "On PET-MAD 15 of 112 starts of Ni(CO)4* broke up, so it may split where it reaches the slab, as most of those starts put it in a ready hole in the layer. Its state is only the lowest that stayed whole.", "In rev-vdW-DF2 2 of 5 starts of Ni(CO)4* on the clean face didn't stay as they were. The lowest of those became Ni(CO)3* + CO*, 1.31 eV below the given state, which may be short-lived.", "On PET-MAD 45 of 112 starts of Ni(CO)4* on the clean face broke up, so it may split as it lands. Its state is only the lowest that stayed whole."]}, "run_times": ["a search for a fragment's layers with the learned potential PET-MAD (144 atoms): 4,009 s on 16 vCPUs (AMD EPYC).", "anneals by molecular dynamics, and relaxations with a learned potential, and not DFT (99 atoms): 68 s on one shared H100.", "relaxations with a learned potential, and not DFT, 2 runs (99 to 108 atoms): 1 to 2 s each on one shared H100.", "rev-vdW-DF2 relaxation of a slab in our DFT code, 11 runs (99 to 108 atoms): 47 to 793 s each on 16 vCPUs (AMD EPYC, Intel Xeon).", "rev-vdW-DF2 single point on a slab in our DFT code, with a search for lower electronic states, 6 runs (99 to 108 atoms): 33 to 525 s each on 16 vCPUs (AMD EPYC, Intel Xeon).", "a search for a fragment's poses with the learned potential PET-MAD (81 atoms): 2,002 s on 16 vCPUs (AMD EPYC).", "a search for a fragment's poses among spectators with the learned potential PET-MAD (108 atoms): 1,687 s on 16 vCPUs (AMD EPYC).", "r²SCAN+rVV10 single point on a slab in our DFT code, with a search for lower electronic states, 3 runs (99 to 108 atoms): 172 to 389 s each on 16 vCPUs (AMD EPYC, Intel Xeon).", "optB88-vdW single point on a slab in our DFT code, with a search for lower electronic states, 3 runs (99 to 108 atoms): 71 to 251 s each on 16 vCPUs (AMD EPYC, Intel Xeon).", "RPBE single point on a slab in our DFT code, with a search for lower electronic states, 3 runs (99 to 108 atoms): 40 to 72 s each on 16 vCPUs (AMD EPYC).", "rev-vdW-DF2 single point on a slab in our DFT code, with a search for lower electronic states (108 atoms): 284 s on 32 vCPUs (AMD EPYC).", "rev-vdW-DF2 force constants of an adsorbate by finite differences in our DFT code, 2 runs (108 atoms): 1,179 to 2,514 s each on 16 vCPUs (Intel Xeon).", "r²SCAN+rVV10 single point on a slab in our DFT code, with a search for lower electronic states (108 atoms): 1,244 s on 32 vCPUs (AMD EPYC).", "optB88-vdW single point on a slab in our DFT code, with a search for lower electronic states (108 atoms): 211 s on 32 vCPUs (Intel Xeon).", "RPBE single point on a slab in our DFT code, with a search for lower electronic states (108 atoms): 170 s on 32 vCPUs (AMD EPYC).", "rev-vdW-DF2 relaxation with a molecule's height held in our DFT code, with the learned potential PET-MAD choosing the steps, 2 runs (108 atoms): 273 to 378 s each on 16 vCPUs (AMD EPYC, Intel Xeon)."]}